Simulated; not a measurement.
{"material": "amorphous Hf₄₈Sc₂₃Al₁₉La₁₀ oxide", "nominal_atomic_percent": {"Al": 6.93, "Hf": 17.52, "La": 3.65, "O": 63.5, "Sc": 8.39}, "how_its_cells_were_made": "The learned potential PET-MAD-S 1.6 cooled 6 melts of about 100 atoms (starting temperature 3700 to 4500 K) at 81 to 99 K/ps, with its pressure corrected to DFT's, to 45% of their starting temperature, and then to 300 K in a few ps. VASP, in r²SCAN+rVV10 without spin, then relaxed each glass's atoms and volume at 0 K. Springs kept the hot anions from pairing. So fast a quench leaves more disorder than a real glass has, and the composition may really crystallise or unmix.", "cell": "Number 6 of 6. One cell's values scatter about the glass's.", "atoms_in_the_cell": {"Al": 7, "Hf": 18, "La": 4, "O": 63, "Sc": 7}, "structure": {"method": "A learned potential's quench, last relaxed in r²SCAN+rVV10 by our DFT code.", "cubic_cell_side_angstrom": 10.743, "positions_angstrom": {"Al": [[1.56, 8.57, 7.16], [9.94, 9.92, 6.33], [0.74, 4.41, 0.33], [1.34, 0.55, 7.55], [5.15, 5.18, 10.71], [3.39, 3.18, 2.13], [9.29, 6.97, 3.84]], "Hf": [[6.86, 8.56, 3.03], [4.73, 1.77, 10.71], [9.88, 9.69, 2.34], [6.95, 1.78, 6.03], [3.65, 6.26, 2.28], [1.14, 1.05, 4.11], [3.22, 3.13, 5.72], [1.74, 8.44, 3.82], [1.69, 0.97, 0.83], [7.02, 9.35, 6.75], [4.46, 10.23, 8.22], [9.95, 1.19, 9.92], [5.51, 4.38, 7.58], [1.29, 4.89, 3.9], [8.49, 6.64, 0.57], [4.37, 9.07, 0.96], [8.81, 6.46, 7.26], [4.44, 7.41, 5.57]], "La": [[6.68, 4.82, 4.13], [7.91, 3.66, 9.69], [10.24, 3.21, 6.4], [9.5, 3.04, 2.47]], "O": [[0.25, 2.67, 0.53], [4.89, 5.78, 9.0], [6.47, 8.35, 0.66], [0.05, 10.57, 0.59], [4.46, 6.86, 0.52], [0.22, 9.9, 7.86], [2.65, 10.03, 7.38], [3.49, 4.03, 7.61], [5.26, 5.62, 5.95], [9.8, 5.11, 0.5], [1.74, 4.86, 1.8], [1.49, 4.59, 9.48], [10.38, 5.34, 7.36], [6.13, 8.78, 4.97], [6.75, 2.71, 7.82], [6.89, 5.62, 0.06], [0.6, 8.79, 5.58], [2.91, 2.69, 0.25], [8.17, 3.13, 5.23], [7.94, 6.73, 2.58], [8.69, 7.19, 9.29], [8.34, 6.37, 5.29], [2.9, 8.18, 2.03], [3.36, 0.02, 0.55], [7.29, 3.18, 2.52], [4.45, 4.56, 1.51], [0.83, 7.52, 8.44], [1.83, 2.21, 7.09], [3.08, 1.23, 4.91], [5.25, 3.07, 5.78], [5.98, 0.33, 0.33], [6.34, 1.01, 4.23], [9.99, 0.85, 3.18], [5.23, 9.82, 2.68], [0.55, 2.97, 4.24], [2.48, 6.55, 4.02], [4.78, 2.03, 2.0], [0.24, 0.67, 5.94], [8.41, 1.75, 0.33], [2.72, 7.24, 6.72], [8.32, 0.18, 6.31], [8.97, 10.32, 9.35], [1.29, 10.17, 2.88], [5.2, 6.85, 3.45], [1.29, 1.13, 9.34], [10.71, 7.82, 3.0], [4.17, 8.88, 9.66], [3.28, 3.96, 3.8], [1.68, 4.64, 5.88], [3.42, 9.05, 4.78], [7.36, 5.29, 7.83], [4.06, 1.3, 8.84], [6.53, 9.55, 8.75], [9.34, 8.5, 0.65], [5.3, 8.14, 7.26], [9.61, 2.52, 8.51], [5.54, 0.12, 6.56], [7.85, 10.21, 2.04], [5.5, 3.51, 9.99], [8.88, 8.52, 6.96], [10.11, 5.32, 3.69], [8.69, 8.77, 3.93], [2.09, 1.95, 2.5]], "Sc": [[6.62, 1.25, 2.29], [2.47, 2.87, 8.94], [5.66, 7.57, 9.38], [10.13, 8.67, 9.38], [4.67, 10.64, 4.55], [7.54, 9.95, 10.68], [1.66, 5.74, 7.74]]}}, "density": {"method": "The volume that VASP's r²SCAN+rVV10 gave after the learned potential's quench.", "known_error": "It was 4% from the measured density (root mean square) in 45 oxide glasses and dense films.", "g_per_cm3": 7.07}, "thermal_conductivity": {"method": "Calculated by the harmonic theory of Allen and Feldman, in r²SCAN+rVV10 without spin, by our plane-wave PAW DFT code. That relaxed the cell's atoms again at its volume, to 0.003 eV/Å, and found its force constants by perturbation theory, at 500 eV and Γ. They were interpolated to 4×4×4 wavevectors, with the long-ranged forces of the Born charges. A mode's diffusivity sums its couplings to the others by the heat flux, and we gave that sum's delta function a Gaussian's standard deviation of 1.2 meV, which is four spacings of the lower half of the modes. The modes have Bose–Einstein statistics, and the structure is frozen at every temperature. Anharmonicity, the long free paths of sound waves, any electrons' heat and a film's interfaces are left out.", "known_error": "It usually reads low, and it failed its check on films. For about 55 bulk oxide glasses at room temperature, it gave a median 0.8 of the measured value, and 0.65 to 1.1 for eight in ten. About a quarter of those were measured as diffusivities, which we multiplied by our own heat capacities. For 19 oxide and nitride films the median was 0.8 too, but that range was 0.5 to 1.6, and it predicted the changes between one laboratory's films no better than assuming none. In–Zn and In–Ga–Zn oxides read 0.45 to 0.75, and no oxide of Hf or Zr could be checked. Other temperatures are nearly unchecked, and the cold values can be much lower still, as Si₃N₄'s was at 100 K.", "at_300_k_w_per_m_k": 0.844, "along_x_y_and_z_at_300_k_w_per_m_k": [0.863, 0.846, 0.823], "by_temperature_w_per_m_k": {"100 K": 0.396, "150 K": 0.56, "200 K": 0.686, "250 K": 0.778, "300 K": 0.844, "400 K": 0.927, "500 K": 0.972, "600 K": 1.0}}, "dielectric_response": {"method": "Perturbation theory in r²SCAN+rVV10 by our DFT code, on a shifted 2×2×2 mesh, with the ions' part from the harmonic modes at Γ. One soft mode can dominate that part in a cell.", "known_error": "These weren't themselves checked against measurements. In 356 oxide cells both constants were a median 2% above those of a method in VASP, whose static constant erred by about 25% against measured oxides. That one was 1.6 to 1.8 times too high for five of nine films with much La or Zr, and only 0.4 to 0.6 of the four highest measured constants, those of Nb₂O₅, SrTa₂O₆, LaLuO₃ and a bismuth borate.", "electronic_dielectric_constant": 4.06, "static_dielectric_constant": 24.7, "mean_born_charges_e": {"Al": 3.09, "Hf": 4.83, "La": 4.19, "O": -2.41, "Sc": 3.81}}, "run_times": ["r²SCAN+rVV10 relaxation, perturbation theory with a field and Allen–Feldman sums in our DFT code (99 atoms): 683 s on 16 vCPUs (AMD EPYC)."]}